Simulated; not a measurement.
{"formula": "CaTa4O11", "space_group": "P6_322", "property": "the band gap in LAK, TASK, mTASK or HLE17, semilocal stand-ins for a hybrid", "method": {"name": "a meta-GGA made for gaps, starting from the crystal as relaxed in r²SCAN", "program": "VASP 6.6.1", "settings": {"functional": "mTASK"}, "run_in": "mTASK", "in_general": "Each meta-GGA is self-consistent on the ground state's structure and magnetic order, without spin–orbit coupling. Against measured gaps, our mean signed errors for s–p semiconductors and for insulators over 4.5 eV were: TASK +0.1 and −0.5 eV, mTASK +0.4 and +0.5, LAK −0.2 and −2.4, HLE17 −0.3 and −1.7, and r²SCAN −0.6 and −2.5. All were low for oxides with empty d shells, and TASK averaged −0.7 in oxides and fluorides. VASP gives the levels, and our own scripts find the band edges. Any check in GPAW calls Libxc through a wrapper of our own for LAK and HLE17, and makes some of its PAW files afresh."}, "values": {"band_gap_in_mTASK_in_eV": 4.73, "excess_of_the_least_direct_gap_over_the_band_gap_in_mTASK_in_eV": 0.09}, "structure": {"cell": {"a": 6.222, "c": 12.287}, "sites": [["Ca", "2c", "1/3", "2/3", 0.25], ["Ta", "2d", "1/3", "2/3", 0.75], ["Ta", "6g", 0.6414, 0, 0], ["O", "4f", "1/3", "2/3", 0.034], ["O", "6g", 0.2457, 0, 0], ["O", "12i", 0.0545, 0.4343, 0.6557]], "relaxed_in": "r²SCAN", "starting_structure": "a measured one from the Crystallography Open Database"}, "notes_on_the_results": {"notes": ["Band gap in mTASK, by VASP, on the structure that r²SCAN gave: 4.73 eV, indirect, from A to a point near k = (0.32, 0.32, 0.19). The least direct gap is 4.82 eV, at a point near k = (0, 0, 0.25). Here k is in the reciprocal axes of the conventional cell.", "Band gap in r²SCAN itself, by our DFT code in the ground state: 4.09 eV, indirect, from A to a point near k = (0.32, 0.32, 0.2)."]}, "run_times": {"this_calculation": ["VASP, mTASK ground state and band-edge search (32 atoms, 32 k-points): 30 min on 16 vCPUs (Intel Xeon)."]}}